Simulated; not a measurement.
{"formula": "HfPt5Zn2", "space_group": "I4/mmm", "property": "plasma frequency and Fermi velocity", "method": {"name": "r²SCAN", "program": "The DFT code and BoltzTraP2 26.3.1", "known_error": "In our tests on 28 metals, its plasma frequencies missed the measured ones by 13% in the median and were mostly too high, most of all in the magnets Fe and FeSn, at 1.7 and 2.6 times the measured."}, "notes": ["BoltzTraP2 interpolated the bands from 161 irreducible k-points. The sums over the Fermi surface are at 300 K, without spin–orbit coupling. The plasma frequency is Drude's, unscreened. All electrons are taken to have one mean free path λ, which isn't calculated. Correlations that make electrons heavier are left out."], "values": {"plasma_frequency_eV": 4.15, "rms_fermi_velocity_1e5_m_per_s": 5.46, "resistivity_times_mean_free_path_1e-16_ohm_m2": 16.3, "lowest_plasma_frequency_eV": 3.97, "highest_plasma_frequency_eV": 4.49, "resistivity_times_mean_free_path_along_best_axis_1e-16_ohm_m2": 15.5, "resistivity_times_mean_free_path_along_worst_axis_1e-16_ohm_m2": 16.7}, "structure": {"cell": {"a": 4.027, "c": 14.951}, "sites": [["Hf", "2a", 0, 0, 0], ["Pt", "2b", 0, 0, 0.5], ["Pt", "8g", 0, 0.5, 0.1337], ["Zn", "4e", 0, 0, 0.2534]], "relaxed_in": "r²SCAN", "starting_structure": "a calculated one, made by putting other elements into a structure from the Materials Project or the Crystallography Open Database and relaxing it with the learned potential PET-OMat"}, "ground_state": {"method": "r²SCAN", "program": "dft", "energy_above_hull_meV_per_atom": 32, "magnetic_order": "none"}, "notes_on_the_results": {"notes": ["The plasma frequency is 3.97 eV in the ab plane and 4.49 along c, with a root mean square of 4.15. On their own k-mesh, these sums have 0.33 states per eV and atom at the Fermi level.", "The resistivity times λ is 16.7 × 10⁻¹⁶ Ω m² in the ab plane and 15.5 along c, with a harmonic mean of 16.3."]}, "run_times": {"this_property": ["r²SCAN single point with band energies, 2 runs (8 atoms, 400 k-points): 17 s (bands at 65 k-points) and 24 s (bands at 161 k-points) on 4 vCPUs (AMD EPYC).", "r²SCAN single point with band energies (8 atoms, 400 k-points, bands at 320 k-points): 12 s on 16 vCPUs (AMD EPYC).", "BoltzTraP2, band interpolation and Boltzmann transport, 2 runs (8 atoms): 8 s (5 bands, 65 irreducible k-points) and 8 s (4 bands, 161 irreducible k-points) on 4 vCPUs (AMD EPYC).", "Together these used 7.0 vCPU-minutes."]}}